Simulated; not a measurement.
{"formula": "YAlO3", "space_group": "P6_3/mmc", "property": "relaxed structure and ground state", "method": {"name": "r²SCAN+D3", "program": "dft", "in_general": "The crystal is relaxed with density functional theory in a plane-wave PAW code, using r²SCAN+D3, with spin. That is r²SCAN, a meta-GGA functional, with the D3(BJ) correction for dispersion forces. DFT starts from a learned potential's guess (PET-MAD or PET-OMat) where that lies near the starting structure, and from the starting structure too where the guess goes far. A few collinear magnetic orders are tried wherever a moment survives, and the relaxation keeps the starting symmetry unless such an order lowers it. All this is at 0 K, for perfectly ordered crystals, without zero-point energy, spin–orbit coupling or a Hubbard U. D3 adds an attraction between pairs of atoms, whose strength goes by their elements and their numbers of neighbours. It is used with Becke–Johnson damping and without its three-body term. D4 has one, but its pair terms differ too, since they depend on charges and have other fitted numbers. In the binding between layers, chains or molecules, that difference outweighed the triples in about half of 38 crystals that we compared. For some elements the pairs' strength can change abruptly with the number of neighbours, which put steps of up to 75 meV per atom in the energies of their measured crystals as we scaled the cells. Such steps turned up with Cr, Mn, Fe, Co, Ni, Ge, Mo, Tc, Ru, Pd, In, Sn, W, Re, Tl and Pb, though seldom with some of them.", "caveats": ["This hexagonal YAlO₃ follows an early report. A later study finds that compound to hold carbonate."]}, "structure": {"cell": {"a": 3.445, "c": 11.345}, "sites": [["Y", "2a", 0, 0, 0], ["Al", "2c", "1/3", "2/3", 0.25], ["O", "2b", 0, 0, 0.25], ["O", "4f", "1/3", "2/3", 0.0916]], "relaxed_in": "r²SCAN+D3", "starting_structure": "a calculated one from the Materials Project", "before_relaxation": {"space_group": "P6_3/mmc", "cell": {"a": 3.489, "c": 11.484}, "sites": [["Y", "2a", 0, 0, 0], ["Al", "2c", "1/3", "2/3", 0.25], ["O", "2b", 0, 0, 0.25], ["O", "4f", "1/3", "2/3", 0.0917]]}}, "values": {"volume_Å3_per_atom": 11.66, "density_g_per_cm3": 4.67, "formation_energy_eV_per_atom": -3.567, "band_gap_eV": 4.42, "least_direct_gap_eV": 4.76, "magnetic_order": "none"}, "notes_on_the_results": {"notes": ["Relaxed YAlO₃: space group P6_3/mmc, 10 atoms in the primitive cell, 11.66 Å³ per atom, 4.67 g/cm³", "Neighbours: Y has 8 O (6 at 2.24 and 2 at 2.84 Å). Al has 5 O (2 at 1.80 and 3 at 1.99 Å) [AlO₅ trigonal bipyramid]. O1 has 3 Al at 1.99 Å and 2 Y at 2.84 Å. O2 has 1 Al at 1.80 Å and 3 Y at 2.24 Å. The shortest Y–Y distance is 3.45 Å, Al–Al 3.45 Å and Y–Al 3.46 Å.", "Formation energy: −3.567 eV per atom, from hcp Y (space group P6_3/mmc, ferromagnetic in r²SCAN+D3, unlike the real metal; the moments lower it by about 40 meV per atom), fcc Al (space group Fm-3m) and O₂ molecules.", "Magnetism: no moments survive from a start with parallel spins.", "Band gap (r²SCAN+D3): 4.42 eV, indirect, from K to Γ. The least direct gap is 4.76 eV, at Γ."]}, "run_times": {"this_calculation": ["The learned potential PET-MAD, first guess at the structure, which DFT may not use (10 atoms): 9 s on 4 vCPUs (Intel Xeon).", "r²SCAN+D3 single point, 2 runs (10 atoms): 5 s (98 k-points, spin-polarised) and 5 s (484 k-points) on 4 vCPUs (AMD EPYC).", "r²SCAN+D3 relaxation (10 atoms, 98 k-points, 5 steps): 10 s on 4 vCPUs (Intel Xeon).", "r²SCAN+D3 single point with band energies, 2 runs (10 atoms, 98 k-points): 5 s (bands at 6 k-points) and 7 s (bands at 58 k-points) on 4 vCPUs (AMD EPYC).", "s-dftd3, D3 dispersion energies at several volumes (10 atoms): 1 s on 4 vCPUs (Intel Xeon).", "Together these used 2.8 vCPU-minutes."]}}